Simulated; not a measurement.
{"formula": "CsLiUS3", "space_group": "Cmcm", "property": "electric field gradients and quadrupole couplings", "method": {"name": "r²SCAN+rVV10", "program": "dft", "known_error": "In our tests on 74 crystals, none a known magnet or with a U, 83 quadrupole couplings lay typically 10% from the measured ones, but small ones can be far off, and in four salts with nearly degenerate d orbitals Fe's Mössbauer splittings were mostly 1.6 to 3 times too large."}, "notes": ["The gradients are for atoms at rest. Vzz is the tensor's principal value of largest size. A coupling is the size of eQVzz/h, for the isotope's tabulated quadrupole moment Q (Stone, IAEA, INDC(NDS)-0833, 2021). A site's number counts its element's sites in the structure's order.", "Spin–orbit coupling is left out, which can move the gradients at and beside U. In our tests it moved some heavy elements' by next to nothing, and Bi's in Bi₂Se₃ by over half.", "The gradients are those of the magnetic state, whose order, uneven filling of the orbitals or slight distortion can give a site a gradient or an asymmetry that the structure's symmetry forbids. Where it makes a site's atoms differ, the largest is given. An NQR line leaves out the hyperfine field of that order, which would split it.", "The remaining notes are on the crystal's structure and ground state.", "A partly filled 5f shell has several states in r²SCAN, and a calculation can end in one that is up to 0.1 eV per atom above the lowest, with another gap and another ranking of the magnetic orders.", "The ground state's moments on uranium are the spins alone, without the orbital moments that spin–orbit coupling brings. The real moments on uranium, and their order, may be quite different, or they may vanish.", "r²SCAN puts the filled 5f levels of uranium too high and the empty ones too low, so the real gap may be much wider than r²SCAN's.", "With spin–orbit coupling a gap in r²SCAN+rVV10 is usually too narrow, so it needn't be nearer the real one than the gap without.", "r²SCAN+rVV10 can choose the wrong magnetic order, or give one to a crystal that really has none."], "caution": "Some of these results are doubtful; see the notes after them.", "values": {"sites": {"Cs": {"Vzz_1e21_V_per_m2": 7.24, "asymmetry": 0.11, "isotope": "133Cs", "quadrupole_coupling_size_MHz": 0.6, "highest_NQR_line_MHz": 0.128}, "Li": {"Vzz_1e21_V_per_m2": 0.061, "asymmetry": 0.69, "Vzz_axis": "along b", "isotope": "7Li", "quadrupole_coupling_size_MHz": 0.059, "highest_NQR_line_MHz": 0.032}, "U": {"Vzz_1e21_V_per_m2": null}, "S1": {"Vzz_1e21_V_per_m2": 0.16, "asymmetry": 0.43, "isotope": "33S", "quadrupole_coupling_size_MHz": 0.269, "highest_NQR_line_MHz": 0.138}, "S2": {"Vzz_1e21_V_per_m2": 0.65, "asymmetry": 0.97, "isotope": "33S", "quadrupole_coupling_size_MHz": 1.09, "highest_NQR_line_MHz": 0.624}}}, "structure": {"cell": {"a": 4.125, "b": 14.789, "c": 10.587}, "sites": [["Cs", "4c", 0, 0.2615, 0.25], ["Li", "4c", 0, 0.5398, 0.25], ["U", "4a", 0, 0, 0], ["S", "4c", 0, 0.955, 0.25], ["S", "8f", 0, 0.385, 0.5491]], "relaxed_in": "r²SCAN+rVV10", "starting_structure": "a calculated one from the Open Quantum Materials Database"}, "ground_state": {"method": "r²SCAN+rVV10", "program": "dft", "energy_above_hull_meV_per_atom": 0, "magnetic_order": "antiferromagnetic"}, "notes_on_the_results": {"notes": ["In 10²¹ V/m², Vzz comes out as −13.0 (asymmetry 0.88) at U. That isn't given as a value, since the f shell may be partly filled, and this calculation can't be relied on for which of its orbitals are filled.", "Where the asymmetry is near 1, Vzz's sign and axis say little.", "The remaining notes are on the crystal's structure and ground state.", "In its magnetic order, a distortion shifts atoms by up to 0.01 Å, which is averaged out in the structure that is given."]}, "run_times": {"this_property": ["r²SCAN+rVV10 single point with electric field gradients (24 atoms, 144 k-points, spin-polarised): 9.6 min on 16 vCPUs (AMD EPYC)."]}}